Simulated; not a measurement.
{"formula": "Sr2ScIrO6", "space_group": "C2/m", "property": "surface energy and work function", "of": {"face": "(0 0 1)", "termination": "half a plane of Sc, with O at 0.95 Å beneath it as cut"}, "method": {"name": "r²SCAN on a slab", "program": "dft", "known_error": "In our r²SCAN tests on four faces of Fe and Ni, work functions were 0.25 to 1.0 eV too low, and Fe's mean surface energy matched measurement; other magnets' are untested."}, "notes": ["The slab was started in the crystal's magnetic order, and no other was tried at the face.", "The surface stress is rough: in our test on one face of a metal, it went from 0.8 to 1.9 N/m with the mesh and the thickness.", "The moments are sizes, for each element's outermost atoms, however deep those lie. Each is within a sphere whose radius is about 0.4 of its atom's shortest bond, so a change in that bond at the face changes the value by that alone.", "The cut leaves half of one plane on each side, and a face that ends in a whole plane can have very different values.", "The cut breaks 21.8 Sr–O (2.56 to 3.00 Å) and 10.9 Sc–O (2.07 Å) bonds per nm², for the two new faces together.", "The slab is bare and stoichiometric. A learned potential (PET-OMat) chose its cut and starting positions, from which r²SCAN relaxed it, with its middle held. A reconstruction may have been missed, and no other thickness was tried.", "The values leave out spin–orbit coupling.", "The remaining notes are on the crystal's structure and ground state.", "Without a U, r²SCAN can turn an insulating oxide or halide with moments into a metal.", "The magnetic orders were compared without spin–orbit coupling, which is strong on Ir, and can change which is lowest.", "r²SCAN can give a metal moments that are too large, or that the real one lacks, and can choose the wrong order."], "caution": "The crystal's structure or ground state is in some doubt; see the notes after the results.", "structure": {"cell": {"a": 9.757, "b": 5.629, "c": 5.68, "beta": 125.43}, "sites": [["Sr", "4i", 0.2491, 0, 0.746], ["Sc", "2a", 0, 0, 0], ["Ir", "2d", 0, 0.5, 0.5], ["O", "4i", 0.2573, 0, 0.2042], ["O", "8j", 0.0279, 0.2563, 0.2854]], "relaxed_in": "r²SCAN", "starting_structure": "a calculated one from the Materials Project", "slab": {"atoms": 60, "thickness_A": 13.9, "surface_cell": {"a": 5.63, "b": 9.75, "gamma": 90.0}}}, "values": {"surface_energy_J_per_m2": 1.67, "work_function_eV": 2.19, "tensile_surface_stress_averaged_over_directions_N_per_m": -0.3, "outer_atoms_move_out_from_slab_middle_A": {"Sc": -0.25}, "moment_within_spheres_of_topmost_atoms_μB": {"Ir": 0.73}, "their_moment_within_spheres_in_the_crystal_μB": {"Ir": 0.83}}, "ground_state": {"method": "r²SCAN", "program": "dft", "energy_above_hull_meV_per_atom": 0, "magnetic_order": "ferromagnetic"}, "notes_on_the_results": {"notes": ["Another cut of this face gives 1.84 J/m², as the mean of its two sides.", "The remaining notes are on the crystal's structure and ground state.", "By the formula's charges, its Ir has four 5d electrons, and in an octahedron spin–orbit coupling usually leaves such an ion with no moment (J = 0). So the real crystal may well have no moments on Ir, and no order of them. In our tests K₂OsBr₆ and Ba₂YIrO₆ kept their moments even with the coupling, though both are really non-magnetic (Warzanowski et al., doi:10.1103/PhysRevB.108.125120, 2023; and Hammerath et al., arXiv:1707.06027, 2017)."]}, "run_times": {"this_property": ["The learned potential PET-OMat, first guess at the structure, which DFT may not use (10 atoms): 8 s on 4 vCPUs (Intel Xeon).", "The learned potential PET-OMat, screening and relaxations of candidate slabs, 3 runs (at most 96 atoms): from 2.1 min (1 face) to 6.2 min (12 faces) on 16 vCPUs, summing to 11 min.", "r²SCAN relaxation in a fixed cell, 5 runs (spin-polarised, cell with vacuum): from 91 s (30 atoms, 49 k-points, 5 steps) to 4.5 min (60 atoms, 28 k-points, 10 steps) on 16 vCPUs (AMD EPYC), summing to 14 min.", "r²SCAN single point (30 atoms, 100 k-points, spin-polarised, cell with vacuum): 9 s on one H100 GPU.", "r²SCAN single point (10 atoms, 1,700 k-points, spin-polarised): 4.7 min on 4 vCPUs (Intel Xeon 6975P-C).", "r²SCAN single point, 8 runs (spin-polarised): from 47 s (10 atoms, 1,400 k-points) to 4.8 min (60 atoms, 60 k-points, cell with vacuum) on 16 vCPUs (AMD EPYC), summing to 19 min.", "Together these used 12 vCPU-hours and 9 s of an H100.", "These runs were for 5 cuts of its faces together."]}}